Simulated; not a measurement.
{"formula": "TlSnCl3", "space_group": "R-3", "property": "Mössbauer parameters", "of": {"nucleus": "119Sn"}, "method": {"name": "r²SCAN+rVV10", "program": "dft", "known_error": "In our tests its isomer shifts missed 27 measured ones by 0.12 mm/s on average, and its splittings were typically a quarter off, and too large for tin(II)."}, "notes": ["The parameters are for atoms at rest. Velocities are for the γ ray of 23.87 keV. The splitting has the sign of eQVzz, for the excited level's tabulated quadrupole moment Q of −132 mb (Stone, IAEA, INDC(NDS)-0833, 2021).", "The isomer shift is against CaSnO₃ or SnO₂, from the density at the nucleus by a straight line that is fitted to the measured shifts of 27 sites. How well it ranks similar crystals hasn't been tested.", "Spin–orbit coupling is left out, which can move the gradients at and beside Tl and Sn. In our tests it moved some heavy elements' by next to nothing, and Bi's in Bi₂Se₃ by over half.", "The remaining notes are on the crystal's structure and ground state.", "Without spin–orbit coupling, the gap in r²SCAN+rVV10 of a halide of Tl or Pb is typically about 10% too narrow.", "With spin–orbit coupling a gap in r²SCAN+rVV10 is usually too narrow, so it needn't be nearer the real one than the gap without."], "caution": "The crystal's structure or ground state is in some doubt; see the notes after the results.", "structure": {"cell": {"a": 8.172, "c": 16.218}, "sites": [["Tl", "6c", 0, 0, 0.11], ["Sn", "6c", 0, 0, 0.3559], ["Cl", "18f", -0.0056, 0.2466, 0.2575]], "relaxed_in": "r²SCAN+rVV10", "starting_structure": "a calculated one, made by putting other elements into a structure from the Materials Project or the Crystallography Open Database and relaxing it with the learned potential PET-OMat"}, "values": {"sites": {"Sn": {"isomer_shift_mm_per_s": 3.69, "quadrupole_splitting_mm_per_s": 1.23, "Vzz_1e21_V_per_m2": -14.9, "asymmetry": 0, "Vzz_axis": "along c"}}}, "ground_state": {"method": "r²SCAN+rVV10", "program": "dft", "energy_above_hull_meV_per_atom": 34, "magnetic_order": "none"}, "notes_on_the_results": {"notes": ["By Löwdin's projections, Sn's valence shell holds 1.86 s and 1.42 p electrons, of which the p orbital along the axis of Vzz holds 0.59 electrons, and the two across it 0.42 each on average. These counts move charge from anions to cations, so they compare only between sites with like neighbours, and to about 0.03 electron. In our tests an imbalance of under 0.2 electron followed the gradient poorly. In a few test crystals an s electron was worth about +3.6 mm/s of shift, and a p electron −0.4.", "The remaining notes are on the crystal's structure and ground state.", "The crystal's relaxation moved far from the starting structure.", "The crystal's strongest bonds, judged by their lengths, formed layers before its relaxation, and now form a three-dimensional network.", "Another structure of this formula, one built by analogy with a form of CsSnCl₃, in space group P2_1/c, lies 24 meV per atom below the crystal."]}, "run_times": {"this_property": ["r²SCAN+rVV10 single point with electric field gradients (10 atoms, 162 k-points): 32 s on 4 vCPUs (Intel Xeon).", "r²SCAN+rVV10 single point (10 atoms, 162 k-points): 16 s on 4 vCPUs (AMD EPYC).", "Together these used 3.2 vCPU-minutes."]}}